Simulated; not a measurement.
{"material": "amorphous SiO₂/largely crystalline HfO₂ with an oxide layer of 75% Mo and 25% Ta", "family": "dipole layers between amorphous silica and largely crystalline hafnia", "design": {"dopant": "Ta", "codopant": "Mo", "share": 75}, "added_cations_1e14_per_cm2": {"Mo": 5.44, "Ta": 1.81}, "method": "Learned potentials made this structure. NEP89 quenched the two films, and PET-MAD relaxed them, and then, with every mass set to 25 u, melted the middle of the stack at 5000 K, held it at 3200 K for 4.5 ps, cooled it to 1400 K in 9 ps and then to 100 K, and relaxed it. r²SCAN at 500 eV (PAW, Γ point, dipole correction) then relaxed it for up to 12 steps, towards 0.12 eV/Å. Atoms tagged 0 stayed where the potentials put them, and those tagged 2 moved as one body. The undoped stacks' and crystalline oxides' values were calculated beforehand in the DFT code, with the same PAW files. A threshold shift is the vacuum step of a blank, which is the same stack with a layer of HfO₂, less this stack's.", "check_against_measurements": "This method missed its check: for six elements, differences between mean shifts were 0.32 V off, where 0.25 was allowed and predicting no change gives 0.44. That supports a large change's direction, and not its size. The other quantities are unchecked. No measured shift was compared for Mo.", "limits": "There is no silicon channel, gate metal or fixed charge, and the layer was put at the interface by hand. The potentials have no explicit long-range electrostatics. PET-MAD's energies favour large dipoles more than r²SCAN's do, so it probably exaggerates differences between layers. The slab's free faces can set its gap. The melt's height is fixed by an assumed volume for each oxide, which the added thickness mostly repeats.", "note": "This is one small glass. Its step scatters from glass to glass by 0.6 to 1.2 V, depending on the layer, so only the mean of many is a prediction. A state's shares are as the DFT code divides it among the atoms, and another division would give other shares.", "zero_of_the_shifts": "The blank only adds HfO₂ to HfO₂, which should shift nothing, yet its vacuum step lies 0.26 ± 0.05 V from that of the stack with no layer, for an unknown cause. So the zero of these shifts is unsure by about that much, and those from the blank were mostly more negative than the measured ones.", "threshold_shift_of_all_cells_V": {"mean": -0.42, "standard_error": 0.08, "cells": 127, "mean_from_the_stack_with_no_layer": -0.156}, "r2SCAN": {"vacuum_step_hafnia_less_silica_eV": -0.774, "slab_gap_eV": 2.245, "highest_filled_state_shares": {"O": 0.95, "Si": 0.0, "Hf": 0.05, "Mo": 0.0, "Ta": 0.0}, "lowest_empty_state_shares": {"O": 0.39, "Si": 0.0, "Hf": 0.01, "Mo": 0.56, "Ta": 0.04}, "threshold_shift_V": -0.577, "largest_force_left_eV_per_angstrom": 0.069, "dopants": {"Mo": {"effective_coordination_number": 3.93, "oxygen_bond_angstrom": 1.782, "share_of_its_oxygens_on_Si": 0.09, "share_of_its_oxygens_on_Hf": 0.35}, "Ta": {"effective_coordination_number": 4.71, "oxygen_bond_angstrom": 1.926, "share_of_its_oxygens_on_Si": 0.45, "share_of_its_oxygens_on_Hf": 0.09}}, "Si_O_Si_bridges": 44, "oxygens_on_one_Si": 8, "O_O_bonds": 0}, "structure_from_the_learned_potentials": {"cell_angstrom": [10.5, 10.5, 30.0], "elements": "O O O O Si O O Si O Si O Si O O O O O Si Si O O Si Si Si O Si O O O Si O O O Si Si O O O Si O Si O O Si O Si O O Si O O O O O Si O O O O O O Si O Si Si O O O Si O O Si O O Hf O O O O O Hf O Hf Hf O O O Hf Hf O Hf Hf O O Hf Hf O O O O O O O O O Hf O O Hf Hf O O O O O O O Hf O O O Hf Hf Hf O Hf Hf O O O Hf O O O Hf O O O Hf O Hf O Hf O Mo Ta O O O O O Mo Mo O O Mo O O O O O O O Mo O O O Mo O O O Ta O O O", "tags": "1110101011001110101010100111111101010000011100000000000110011100111100011122121222121121222221111111221212212122121121211121112222122112211121221111111111111111111111111111111", "positions_angstrom": [[10.315, 7.726, 17.007], [8.061, 8.439, 9.436], [9.215, 2.826, 12.032], [5.884, 2.443, 5.291], [10.386, 3.963, 12.0], [0.564, 1.267, 5.206], [6.688, 1.898, 11.701], [8.22, 1.629, 8.091], [8.65, 5.991, 9.202], [3.193, 5.966, 9.956], [4.979, 0.571, 7.056], [3.121, 4.092, 7.474], [4.406, 0.402, 12.066], [3.217, 9.033, 8.963], [8.522, 8.746, 13.449], [8.508, 2.124, 5.051], [0.691, 9.23, 9.552], [9.2, 8.319, 5.668], [1.752, 8.332, 8.782], [8.0, 7.351, 5.062], [5.462, 0.758, 9.685], [5.835, 0.018, 8.309], [2.92, 0.905, 12.478], [1.862, 1.843, 8.568], [3.276, 1.653, 5.422], [4.45, 8.014, 8.725], [8.337, 2.07, 9.634], [3.393, 4.967, 8.742], [9.721, 5.339, 11.519], [1.209, 5.348, 14.425], [7.422, 4.294, 10.821], [0.689, 4.238, 13.375], [7.012, 6.582, 7.339], [8.33, 5.646, 10.763], [3.934, 6.487, 5.961], [1.892, 6.889, 9.578], [9.583, 1.3, 7.288], [5.411, 6.386, 5.266], [4.66, 1.943, 6.241], [0.157, 7.94, 5.019], [6.974, 6.236, 5.738], [9.53, 10.307, 11.11], [2.957, 2.38, 9.698], [7.908, 2.751, 11.049], [1.915, 0.639, 7.477], [9.534, 1.0, 5.684], [1.792, 3.168, 7.606], [2.84, 7.321, 5.102], [8.152, 7.243, 8.299], [7.395, 0.229, 7.903], [2.162, 9.77, 5.216], [4.149, 7.168, 7.402], [7.429, 4.682, 5.42], [3.195, 5.057, 6.186], [1.643, 8.293, 5.599], [2.971, 2.519, 12.289], [4.486, 6.973, 9.984], [9.048, 9.944, 5.417], [7.467, 2.858, 7.333], [9.162, 2.65, 15.518], [3.144, 4.889, 11.17], [5.781, 0.619, 11.271], [4.41, 3.12, 7.33], [1.981, 0.748, 5.831], [2.567, 3.354, 10.979], [0.643, 1.326, 9.521], [5.735, 8.92, 8.489], [0.97, 3.548, 10.888], [7.337, 3.072, 5.725], [9.196, 7.953, 7.271], [1.437, 8.235, 7.196], [0.53, 0.038, 10.496], [8.102, 5.771, 14.003], [0.441, 5.956, 21.102], [2.167, 0.553, 24.553], [0.415, 6.951, 24.977], [3.802, 10.408, 16.49], [2.17, 9.799, 22.969], [3.999, 0.54, 21.063], [5.668, 9.807, 22.965], [9.166, 0.554, 24.551], [5.668, 7.28, 23.166], [8.965, 9.749, 20.803], [5.667, 0.556, 24.55], [5.676, 5.576, 18.811], [0.412, 3.348, 21.331], [5.667, 2.03, 23.16], [7.598, 2.228, 19.731], [7.418, 8.393, 23.449], [7.418, 4.511, 24.922], [5.667, 5.806, 24.554], [0.419, 3.139, 23.451], [3.918, 4.51, 24.926], [7.525, 7.284, 16.593], [0.418, 2.324, 19.631], [2.265, 4.335, 17.521], [2.174, 3.478, 19.475], [3.962, 5.97, 20.67], [5.584, 6.728, 14.602], [2.159, 5.862, 18.812], [0.417, 4.509, 24.922], [9.168, 7.275, 23.156], [9.413, 1.03, 19.847], [7.42, 6.953, 24.976], [7.378, 8.639, 21.362], [7.418, 3.143, 23.448], [2.167, 7.272, 23.163], [3.904, 5.44, 16.942], [3.916, 8.391, 23.453], [9.166, 5.05, 20.894], [7.418, 9.761, 24.924], [0.416, 9.758, 24.92], [7.457, 3.358, 21.335], [2.167, 2.022, 23.162], [3.96, 8.552, 21.414], [3.804, 2.925, 17.671], [3.915, 6.952, 24.981], [5.72, 4.841, 20.842], [9.168, 2.025, 23.162], [8.72, 9.003, 18.881], [3.908, 3.4, 21.322], [2.135, 5.004, 20.883], [3.917, 3.142, 23.451], [3.918, 6.935, 18.732], [2.838, 8.606, 19.098], [2.337, 9.638, 20.713], [2.167, 5.802, 24.555], [5.667, 4.558, 22.967], [3.917, 1.702, 24.977], [3.919, 9.76, 24.926], [3.767, 2.056, 19.778], [7.416, 1.704, 24.975], [9.165, 9.802, 22.966], [5.547, 8.533, 19.098], [5.595, 9.702, 20.843], [9.168, 4.552, 22.965], [0.417, 1.7, 24.98], [7.369, 5.872, 21.045], [5.468, 4.042, 17.59], [1.901, 0.932, 19.717], [9.167, 5.805, 24.548], [5.677, 3.103, 19.501], [0.418, 8.388, 23.448], [2.17, 4.551, 22.97], [9.133, 3.435, 16.995], [3.736, 7.325, 15.138], [5.065, 0.562, 18.806], [7.442, 2.823, 17.666], [10.358, 7.948, 11.795], [1.726, 0.196, 11.609], [2.191, 8.266, 16.006], [7.066, 6.01, 15.296], [5.169, 9.683, 17.595], [4.565, 7.928, 16.904], [8.856, 5.114, 16.621], [10.189, 8.139, 13.506], [0.381, 3.036, 17.659], [7.142, 0.542, 20.667], [3.802, 8.761, 14.122], [2.642, 6.073, 14.146], [1.112, 0.329, 16.393], [9.155, 3.61, 19.374], [0.378, 9.078, 21.157], [8.91, 7.52, 17.899], [2.629, 0.713, 14.059], [0.107, 6.59, 14.376], [6.608, 9.974, 16.786], [2.275, 10.034, 15.482], [6.698, 9.781, 11.5], [9.188, 6.279, 19.085], [7.729, 6.964, 11.489], [8.268, 8.816, 11.269], [6.375, 4.429, 15.798], [1.243, 4.714, 15.878], [0.775, 9.371, 14.073]]}, "structure_after_r2SCAN": {"cell_angstrom": [10.5, 10.5, 30.0], "elements": "O O O O Si O O Si O Si O Si O O O O O Si Si O O Si Si Si O Si O O O Si O O O Si Si O O O Si O Si O O Si O Si O O Si O O O O O Si O O O O O O Si O Si Si O O O Si O O Si O O Hf O O O O O Hf O Hf Hf O O O Hf Hf O Hf Hf O O Hf Hf O O O O O O O O O Hf O O Hf Hf O O O O O O O Hf O O O Hf Hf Hf O Hf Hf O O O Hf O O O Hf O O O Hf O Hf O Hf O Mo Ta O O O O O Mo Mo O O Mo O O O O O O O Mo O O O Mo O O O Ta O O O", "tags": "1110101011001110101010100111111101010000011100000000000110011100111100011122121222121121222221111111221212212122121121211121112222122112211121221111111111111111111111111111111", "positions_angstrom": [[10.054, 7.25, 17.396], [8.028, 8.433, 9.428], [9.039, 2.755, 12.064], [5.884, 2.443, 5.291], [10.228, 3.858, 12.104], [0.564, 1.267, 5.206], [6.537, 1.921, 11.673], [8.22, 1.629, 8.091], [8.664, 5.998, 9.211], [3.146, 5.936, 9.967], [4.979, 0.571, 7.056], [3.121, 4.092, 7.474], [4.33, 0.324, 12.039], [3.185, 9.01, 8.987], [8.392, 8.691, 13.436], [8.508, 2.124, 5.051], [0.648, 9.2, 9.539], [9.2, 8.319, 5.668], [1.727, 8.31, 8.786], [8.0, 7.351, 5.062], [5.403, 0.759, 9.664], [5.835, 0.018, 8.309], [2.851, 0.818, 12.496], [1.862, 1.843, 8.568], [3.276, 1.653, 5.422], [4.425, 8.0, 8.742], [8.284, 2.046, 9.643], [3.388, 4.951, 8.752], [9.633, 5.254, 11.569], [0.785, 5.158, 14.674], [7.346, 4.288, 10.761], [0.374, 4.058, 13.564], [7.012, 6.582, 7.339], [8.286, 5.619, 10.756], [3.934, 6.487, 5.961], [1.85, 6.859, 9.566], [9.583, 1.3, 7.288], [5.411, 6.386, 5.266], [4.66, 1.943, 6.241], [0.157, 7.94, 5.019], [6.974, 6.236, 5.738], [9.488, 10.265, 11.093], [2.892, 2.391, 9.747], [7.783, 2.739, 11.03], [1.915, 0.639, 7.477], [9.534, 1.0, 5.684], [1.792, 3.168, 7.606], [2.84, 7.321, 5.102], [8.152, 7.243, 8.299], [7.395, 0.229, 7.903], [2.162, 9.77, 5.216], [4.149, 7.168, 7.402], [7.429, 4.682, 5.42], [3.195, 5.057, 6.186], [1.643, 8.293, 5.599], [2.92, 2.445, 12.352], [4.439, 6.947, 9.996], [9.048, 9.944, 5.417], [7.467, 2.858, 7.333], [8.646, 2.025, 15.859], [3.028, 4.858, 11.18], [5.695, 0.601, 11.25], [4.41, 3.12, 7.33], [1.981, 0.748, 5.831], [2.479, 3.306, 11.065], [0.617, 1.308, 9.496], [5.703, 8.921, 8.507], [0.876, 3.436, 11.063], [7.337, 3.072, 5.725], [9.196, 7.953, 7.271], [1.437, 8.235, 7.196], [0.481, 0.017, 10.468], [7.634, 5.313, 14.146], [-0.097, 5.551, 21.344], [1.636, 0.188, 24.836], [-0.116, 6.586, 25.261], [3.646, 10.082, 16.483], [1.64, 9.434, 23.252], [3.54, 0.14, 21.201], [5.137, 9.442, 23.249], [8.636, 0.189, 24.834], [5.137, 6.915, 23.45], [8.461, 9.36, 21.075], [5.136, 0.192, 24.833], [5.145, 5.222, 19.064], [-0.139, 2.957, 21.602], [5.136, 1.665, 23.443], [7.042, 1.83, 19.99], [6.888, 8.028, 23.732], [6.887, 4.146, 25.206], [5.136, 5.441, 24.837], [-0.112, 2.774, 23.734], [3.388, 4.145, 25.209], [7.271, 6.889, 16.762], [-0.111, 1.946, 19.897], [1.72, 4.007, 17.756], [1.62, 3.122, 19.724], [3.439, 5.6, 20.935], [5.238, 6.396, 14.929], [1.649, 5.496, 19.074], [-0.113, 4.144, 25.206], [8.637, 6.91, 23.44], [8.889, 0.64, 20.139], [6.89, 6.588, 25.259], [6.877, 8.248, 21.648], [6.888, 2.778, 23.732], [1.637, 6.907, 23.446], [3.384, 5.089, 17.188], [3.386, 8.026, 23.736], [8.648, 4.615, 21.159], [6.887, 9.396, 25.207], [-0.115, 9.394, 25.203], [6.933, 2.946, 21.604], [1.637, 1.657, 23.445], [3.42, 8.173, 21.696], [3.251, 2.595, 17.922], [3.385, 6.587, 25.264], [5.188, 4.471, 21.105], [8.638, 1.66, 23.445], [8.328, 8.525, 19.186], [3.358, 3.018, 21.586], [1.619, 4.624, 21.154], [3.386, 2.778, 23.734], [3.388, 6.582, 18.984], [2.279, 8.216, 19.373], [1.814, 9.263, 20.967], [1.636, 5.438, 24.838], [5.136, 4.193, 23.251], [3.386, 1.337, 25.26], [3.388, 9.395, 25.21], [3.227, 1.705, 20.004], [6.886, 1.339, 25.258], [8.634, 9.438, 23.249], [5.005, 8.213, 19.366], [5.094, 9.25, 21.171], [8.638, 4.187, 23.248], [-0.113, 1.335, 25.264], [6.861, 5.462, 21.284], [4.922, 3.703, 17.831], [1.371, 0.564, 19.999], [8.636, 5.44, 24.832], [5.141, 2.764, 19.758], [-0.112, 8.023, 23.732], [1.639, 4.186, 23.253], [8.598, 2.956, 17.249], [3.396, 7.046, 15.357], [4.526, 0.313, 18.862], [6.901, 2.413, 17.923], [10.233, 7.855, 11.802], [1.658, 0.157, 11.596], [1.853, 8.115, 16.106], [6.716, 5.573, 15.53], [4.798, 9.36, 17.842], [4.098, 7.604, 17.167], [8.363, 4.604, 16.718], [10.015, 8.002, 13.519], [-0.134, 2.649, 17.898], [6.582, 0.11, 20.833], [3.53, 8.406, 14.239], [2.259, 5.801, 14.435], [0.993, 0.242, 16.341], [8.622, 3.177, 19.604], [-0.138, 8.704, 21.45], [8.566, 7.082, 18.153], [2.575, 0.491, 14.05], [-0.263, 6.441, 14.462], [6.334, 9.571, 17.202], [2.116, 9.833, 15.488], [6.652, 9.796, 11.473], [8.678, 5.756, 19.269], [7.672, 6.934, 11.474], [8.208, 8.797, 11.26], [5.883, 4.068, 16.058], [0.704, 4.526, 16.125], [0.623, 9.209, 14.083]]}, "run_times": ["melt and quench of 2 cells with the learned potential PET-MAD, 64 runs (175 atoms): 2,414 to 6,155 s each on 4 vCPUs (AMD EPYC, Intel Xeon).", "r²SCAN relaxation, 128 runs (175 atoms): 132 to 1,248 s each on 16 vCPUs (AMD EPYC, Intel Xeon).", "HSE06 single point, 4 runs (175 atoms): 655 to 1,782 s each on 16 vCPUs (AMD EPYC, Intel Xeon)."]}